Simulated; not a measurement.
{"series": "on bare wurtzite ZnO(10-10): HY dissociates at a bond to H", "what_changes": "the molecule HY", "about": "These values are gathered from the members' own records, and the series may have further members that aren't given here. A pair of members is compared in the methods that have both. The methods disagree on it if two put it in opposite orders, each by more than any stated margin, and it's otherwise too close to tell if one is within that margin. Signs are counted likewise. A percentage is null where the mean size is within the margin. Agreement between methods doesn't show that they're right.", "quantities": [{"quantity": "the barrier from the lowest earlier minimum on the surface to the saddle, in eV"}, {"quantity": "the largest rise on the whole way from the reactants to the products, any desorption included, in eV"}, {"quantity": "the saddle's energy from the gas, in eV"}, {"quantity": "the adsorption energy, in eV", "methods_and_checks": ["Plane-wave PAW DFT on slabs in VASP 6.6.1, with no zero-point terms. A learned potential proposed the structures, r²SCAN+rVV10 converged them, and any other method is a single point on those. This sort of step missed our check against measurements. Against 2 measured activation energies of water's and methanol's sticking on Si(001), with zero-point terms added, r²SCAN+rVV10 was off by 0.45 eV on average (123% of their mean size), and too low in each. On the same structures the error was 0.27 eV (74%) in HSE06-D3(BJ), 0.33 eV (92%) in rev-vdW-DF2, 0.15 eV (40%) in RPBE. An apparent activation energy of sticking is only a rough measure of the saddle's energy from the gas. No precursor was checked. These checks, and any counts of repeated searches, are from calculations in our DFT code, another code. On our DFT code's structures for 81 cases, VASP's barriers and energies differed from that code's by a mean 0.016 eV in r²SCAN+rVV10 (1.4% of their mean size), by 0.009 eV or less in HSE06-D3(BJ) and RPBE (under 1%), and by 0.031 eV in rev-vdW-DF2 (3%). In the 38 quickest of 64 cases that were repeated whole, r²SCAN+rVV10's values differed by a median 0.013 eV (1%). But three of those searches ended with another path or site, and had values up to fourfold, or 1.5 eV, apart. RPBE has no dispersion term, so can put a state that dispersion binds, as it does a large adsorbed molecule, far too high. The methods' agreement is therefore also counted without it."], "members": [{"member": "H₂", "note": "Its own record lists a doubt. ", "r²SCAN+rVV10": -0.22, "HSE06-D3(BJ)": -0.2, "rev-vdW-DF2": -0.15, "RPBE": 0.03}, {"member": "H₂O", "note": "Its own record lists a doubt.", "r²SCAN+rVV10": -1.3, "HSE06-D3(BJ)": -1.21, "rev-vdW-DF2": -1.15, "RPBE": -0.73}, {"member": "H₂S", "note": "Its own record lists a doubt.", "r²SCAN+rVV10": -0.94, "HSE06-D3(BJ)": -0.91, "rev-vdW-DF2": -0.84, "RPBE": -0.39}, {"member": "NH₃", "r²SCAN+rVV10": -1.48, "HSE06-D3(BJ)": -1.41, "rev-vdW-DF2": -1.37, "RPBE": -0.94}], "agreement": {"margin": 0.03, "all methods but RPBE": {"on_each_member's_sign": {"agree": 4, "disagree": 0}, "on_each_pair's_order": {"agree": 6, "disagree": 0}}, "all methods": {"on_each_member's_sign": {"agree": 3, "disagree": 0, "too_close_to_tell": 1}, "on_each_pair's_order": {"agree": 6, "disagree": 0}}, "HSE06-D3(BJ) against r²SCAN+rVV10": {"on_each_member's_sign": {"agree": 4, "disagree": 0}, "on_each_pair's_order": {"agree": 6, "disagree": 0}, "mean_difference": 0.0525, "mean_absolute_difference_as_percent_of_the_mean_size": 5.3, "mean_absolute_difference_in_changes_between_members_as_percent_of_their_mean_size": 6.0}, "rev-vdW-DF2 against r²SCAN+rVV10": {"on_each_member's_sign": {"agree": 4, "disagree": 0}, "on_each_pair's_order": {"agree": 6, "disagree": 0}, "mean_difference": 0.107, "mean_absolute_difference_as_percent_of_the_mean_size": 10.9, "mean_absolute_difference_in_changes_between_members_as_percent_of_their_mean_size": 6.0}, "RPBE against r²SCAN+rVV10": {"on_each_member's_sign": {"agree": 3, "disagree": 0, "too_close_to_tell": 1}, "on_each_pair's_order": {"agree": 6, "disagree": 0}, "mean_difference": 0.478, "mean_absolute_difference_as_percent_of_the_mean_size": 48.5, "mean_absolute_difference_in_changes_between_members_as_percent_of_their_mean_size": 23.4}}}, {"quantity": "the reaction energy, in eV", "methods_and_checks": ["Plane-wave PAW DFT on slabs in VASP 6.6.1, with no zero-point terms. A learned potential proposed the structures, r²SCAN+rVV10 converged them, and any other method is a single point on those. This sort of step missed our check against measurements. Against 2 measured activation energies of water's and methanol's sticking on Si(001), with zero-point terms added, r²SCAN+rVV10 was off by 0.45 eV on average (123% of their mean size), and too low in each. On the same structures the error was 0.27 eV (74%) in HSE06-D3(BJ), 0.33 eV (92%) in rev-vdW-DF2, 0.15 eV (40%) in RPBE. An apparent activation energy of sticking is only a rough measure of the saddle's energy from the gas. No precursor was checked. These checks, and any counts of repeated searches, are from calculations in our DFT code, another code. On our DFT code's structures for 81 cases, VASP's barriers and energies differed from that code's by a mean 0.016 eV in r²SCAN+rVV10 (1.4% of their mean size), by 0.009 eV or less in HSE06-D3(BJ) and RPBE (under 1%), and by 0.031 eV in rev-vdW-DF2 (3%). In the 38 quickest of 64 cases that were repeated whole, r²SCAN+rVV10's values differed by a median 0.013 eV (1%). But three of those searches ended with another path or site, and had values up to fourfold, or 1.5 eV, apart. RPBE has no dispersion term, so can put a state that dispersion binds, as it does a large adsorbed molecule, far too high. The methods' agreement is therefore also counted without it."], "members": [{"member": "H₂", "note": "Its own record lists a doubt. ", "r²SCAN+rVV10": -0.65, "HSE06-D3(BJ)": -0.68, "rev-vdW-DF2": -0.55, "RPBE": -0.45}, {"member": "H₂O", "note": "Its own record lists a doubt.", "r²SCAN+rVV10": -1.32, "HSE06-D3(BJ)": -1.19, "rev-vdW-DF2": -1.15, "RPBE": -0.85}, {"member": "H₂S", "note": "Its own record lists a doubt.", "r²SCAN+rVV10": -2.08, "HSE06-D3(BJ)": -2.11, "rev-vdW-DF2": -1.9, "RPBE": -1.51}, {"member": "NH₃", "r²SCAN+rVV10": -1.28, "HSE06-D3(BJ)": -1.19, "rev-vdW-DF2": -1.15, "RPBE": -0.8}], "agreement": {"margin": 0.03, "all methods but RPBE": {"on_each_member's_sign": {"agree": 4, "disagree": 0}, "on_each_pair's_order": {"agree": 5, "disagree": 0, "too_close_to_tell": 1}}, "all methods": {"on_each_member's_sign": {"agree": 4, "disagree": 0}, "on_each_pair's_order": {"agree": 5, "disagree": 0, "too_close_to_tell": 1}}, "HSE06-D3(BJ) against r²SCAN+rVV10": {"on_each_member's_sign": {"agree": 4, "disagree": 0}, "on_each_pair's_order": {"agree": 5, "disagree": 0, "too_close_to_tell": 1}, "mean_difference": 0.04, "mean_absolute_difference_as_percent_of_the_mean_size": 5.3, "mean_absolute_difference_in_changes_between_members_as_percent_of_their_mean_size": 13.9}, "rev-vdW-DF2 against r²SCAN+rVV10": {"on_each_member's_sign": {"agree": 4, "disagree": 0}, "on_each_pair's_order": {"agree": 5, "disagree": 0, "too_close_to_tell": 1}, "mean_difference": 0.145, "mean_absolute_difference_as_percent_of_the_mean_size": 10.9, "mean_absolute_difference_in_changes_between_members_as_percent_of_their_mean_size": 6.5}, "RPBE against r²SCAN+rVV10": {"on_each_member's_sign": {"agree": 4, "disagree": 0}, "on_each_pair's_order": {"agree": 6, "disagree": 0}, "mean_difference": 0.43, "mean_absolute_difference_as_percent_of_the_mean_size": 32.3, "mean_absolute_difference_in_changes_between_members_as_percent_of_their_mean_size": 25.9}}}]}